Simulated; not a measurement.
{"formula": "La3Ni7Ru2", "space_group": "R-3m", "property": "plasma frequency and Fermi velocity", "method": {"name": "r²SCAN", "program": "The DFT code and BoltzTraP2 26.3.1", "known_error": "In our tests on 28 metals, its plasma frequencies missed the measured ones by 13% in the median and were mostly too high, most of all in the magnets Fe and FeSn, at 1.7 and 2.6 times the measured."}, "notes": ["BoltzTraP2 interpolated the bands from 826 irreducible k-points. The sums over the Fermi surface are at 300 K, without spin–orbit coupling. The plasma frequency is Drude's, unscreened. All electrons are taken to have one mean free path λ, which isn't calculated. Correlations that make electrons heavier are left out."], "structure": {"cell": {"a": 5.036, "c": 25.51}, "sites": [["La", "3a", 0, 0, 0], ["La", "6c", 0, 0, 0.1375], ["Ni", "3b", 0, 0, 0.5], ["Ni", "18h", 0.166, 0.834, 0.4153], ["Ru", "6c", 0, 0, 0.3319]], "relaxed_in": "r²SCAN", "starting_structure": "a calculated one from the Alexandria database"}, "values": {"plasma_frequency_eV": 1.85, "rms_fermi_velocity_1e5_m_per_s": 2.05, "resistivity_times_mean_free_path_1e-16_ohm_m2": 32.8, "lowest_plasma_frequency_eV": 1.62, "highest_plasma_frequency_eV": 1.95, "resistivity_times_mean_free_path_along_best_axis_1e-16_ohm_m2": 29.8, "resistivity_times_mean_free_path_along_worst_axis_1e-16_ohm_m2": 41.3}, "ground_state": {"method": "r²SCAN", "program": "dft", "energy_above_hull_meV_per_atom": 46, "magnetic_order": "none"}, "notes_on_the_results": {"notes": ["The plasma frequency is 1.95 eV in the ab plane and 1.62 along c, with a root mean square of 1.85. On their own k-mesh, these sums have 0.48 states per eV and atom at the Fermi level.", "The resistivity times λ is 29.8 × 10⁻¹⁶ Ω m² in the ab plane and 41.3 along c, with a harmonic mean of 32.8."]}, "run_times": {"this_property": ["r²SCAN single point with band energies (12 atoms, 256 k-points, bands at 58 k-points): 49 s on 4 vCPUs (Intel Xeon).", "r²SCAN single point with band energies, 6 runs (12 atoms, 256 k-points): from 17 s (bands at 290 k-points) to 78 s (bands at 320 k-points) on 16 vCPUs, summing to 3.9 min.", "BoltzTraP2, band interpolation and Boltzmann transport, 4 runs (12 atoms): from 4 s (8 bands, 58 irreducible k-points) to 8 s (9 bands, 826 irreducible k-points) on 4 vCPUs (Intel Xeon), summing to 20 s.", "Together these used 66 vCPU-minutes."]}}